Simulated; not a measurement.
{"formula": "AgCl", "space_group": "Fm-3m", "property": "surface energy and band edges", "of": {"face": "(3 1 1)", "termination": "half a plane of Cl, with Ag at 0.84 Å beneath it as cut"}, "method": {"name": "r²SCAN on a slab, with HSE06 for the band edges that are marked so", "program": "our DFT code", "known_error": "In our tests on ten faces, ionisation energies were on average 0.4 eV off in HSE06 and 0.8 in r²SCAN, and up to 1.1 and 1.7 too low (MgO), and seven faces' affinities 0.3 and 0.4 eV off on average, and up to 0.9 and 1.2; the surface energy is untested."}, "notes": ["The cut leaves half of one plane on each side, and a face that ends in a whole plane can have very different values.", "The cut breaks 19.6 Ag–Cl (2.77 Å) bonds per nm², for the two new faces together.", "The slab is bare and stoichiometric. A learned potential (PET-OMat) chose its cut and starting positions, from which r²SCAN relaxed it, with its middle held. A reconstruction may have been missed.", "The remaining notes are on the crystal's structure and ground state.", "r²SCAN puts Cu's and Ag's filled d levels too high, so such a compound's gap is typically 1 to 2 eV too narrow, and can close."], "caution": "The crystal's structure or ground state is in some doubt; see the notes after the results.", "structure": {"cell": {"a": 5.546}, "sites": [["Ag", "4a", 0, 0, 0], ["Cl", "4b", 0.5, 0.5, 0.5]], "relaxed_in": "r²SCAN", "starting_structure": "a measured one from the Crystallography Open Database", "slab": {"atoms": 48, "thickness_A": 20.1, "surface_cell": {"a": 6.79, "b": 7.84, "gamma": 73.2}}}, "values": {"surface_energy_J_per_m2": 0.28, "ionisation_energy_eV": 5.99, "electron_affinity_eV": 4.52, "ionisation_energy_hse06_eV": 6.67, "electron_affinity_hse06_eV": 4.26, "gap_at_face_eV": 1.48, "tensile_surface_stress_averaged_over_directions_N_per_m": 0.2, "outer_atoms_move_out_from_slab_middle_A": {"Cl": -0.11}}, "measured": ["Measured on AgCl (Fm-3m): electron affinity 3 eV.", "Measured on AgCl (Fm-3m): ionisation energy 7.55 eV (UPS).", "Measured on AgCl (Fm-3m): ionisation energy 6 eV (photoemission threshold)."], "ground_state": {"method": "r²SCAN", "program": "our DFT code", "energy_above_hull_meV_per_atom": 0, "magnetic_order": "none"}, "notes_on_the_results": {"notes": ["Another cut of this face gives 0.28 J/m².", "The remaining notes are on the crystal's structure and ground state.", "Only estimates put some other structures of this formula higher, so one may still be lower. They rest partly on a stored DFT result in VASP's r²SCAN+rVV10, shifted by a fit to the scale of our DFT code's r²SCAN, and partly on structures that a learned potential relaxed, and DFT didn't."]}, "run_times": {"this_property": ["The learned potential PET-OMat, first guess at the structure, which DFT may not use (2 atoms): 10 s on 4 vCPUs (AMD EPYC).", "The learned potential PET-OMat, screening and relaxations of candidate slabs, 3 runs (at most 128 atoms): from 81 s (1 face) to 3.4 min (7 faces) on 16 vCPUs (AMD EPYC), summing to 6.4 min.", "Our DFT code, r²SCAN relaxation in a fixed cell (24 atoms, 15 k-points, cell with vacuum, 9 steps): 50 s on 16 vCPUs (Intel Xeon).", "Our DFT code, r²SCAN single point (24 atoms, 18 k-points, cell with vacuum): 3 s on one H100 GPU.", "Our DFT code, r²SCAN single point, 3 runs: from 5 s (2 atoms, 312 k-points) to 6 s (4 atoms, 162 k-points) on 4 vCPUs (Intel Xeon), summing to 16 s.", "Our DFT code, r²SCAN relaxation in a fixed cell, 7 runs (cell with vacuum): from 22 s (22 atoms, 15 k-points, 2 steps) to 64 s (48 atoms, 9 k-points, 5 steps) on 16 vCPUs, summing to 5.1 min.", "Our DFT code, r²SCAN single point, 6 runs (cell with vacuum): from 19 s (22 atoms, 24 k-points) to 50 s (36 atoms, 9 k-points) on 16 vCPUs (Intel Xeon), summing to 3.0 min.", "Our DFT code, r²SCAN single point, 5 runs (cell with vacuum): from 14 s (24 atoms, 8 k-points) to 47 s (36 atoms, 4 k-points) on 4 vCPUs (Intel Xeon), summing to 2.3 min.", "Our DFT code, r²SCAN single point with band energies, 4 runs (cell with vacuum): from 45 s to 93 s (both of those: 48 atoms, 9 k-points, bands at 20 k-points) on 16 vCPUs, summing to 4.3 min.", "Our DFT code, r²SCAN single point with band energies, 2 runs (2 atoms, bands at 1 k-point): 4 s (7×7×7 k-mesh) and 4 s (6×6×6 k-mesh) on 4 vCPUs (Intel Xeon).", "Our DFT code, HSE06 single point with band energies (2 atoms, 7×7×7 k-mesh, bands at 2 k-points): 15 s on 16 vCPUs (Intel Xeon).", "Our DFT code, HSE06 single point, 4 runs (cell with vacuum): from 25 s (16 atoms, 12 k-points) to 1.9 min (36 atoms, 4 k-points) on 16 vCPUs, summing to 5.7 min.", "Together these used 7.0 vCPU-hours and 3 s of an H100.", "These runs were for 4 cuts of its faces together."]}}